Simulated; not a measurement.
{"formula": "Y6IrS5", "space_group": "C2/m", "property": "Mössbauer parameters", "of": {"nucleus": "193Ir"}, "method": {"name": "r²SCAN", "program": "dft", "known_error": "These runs use's own PAW data, which differ from the ground state's."}, "notes": ["Spin–orbit coupling is left out, which can move the gradients at and beside Ir. In our tests it moved some heavy elements' by next to nothing, and Bi's in Bi₂Se₃ by over half."], "values": {"sites": {"Ir": {"isomer_shift_mm_per_s": 3.42, "quadrupole_splitting_mm_per_s": 1.28, "Vzz_1e21_V_per_m2": 8.2, "asymmetry": 0.3, "Vzz_axis": "at 46° to its shortest bond (to Y)"}}}, "structure": {"cell": {"a": 6.88, "b": 11.915, "c": 6.845, "beta": 109.56}, "sites": [["Y", "4i", 0.2429, 0, 0.7559], ["Y", "8j", 0.2423, 0.1622, 0.2421], ["Ir", "2a", 0, 0, 0], ["S", "2d", 0, 0.5, 0.5], ["S", "4g", 0, 0.3341, 0], ["S", "4h", 0, 0.1728, 0.5]], "relaxed_in": "r²SCAN", "starting_structure": "a calculated one from the Alexandria database"}, "ground_state": {"method": "r²SCAN", "program": "dft", "energy_above_hull_meV_per_atom": 0, "magnetic_order": "none"}, "notes_on_the_results": {"notes": ["The parameters are for atoms at rest. Velocities are for the γ ray of 73 keV. The splitting has the sign of eQVzz, for the ground level's tabulated quadrupole moment Q of +751 mb (Stone, IAEA, INDC(NDS)-0833, 2021).", "At Ir, a coarser mesh of k-points changes the quadrupole splitting by 0.21 mm/s.", "By Löwdin's projections in the DFT code, Ir's d orbitals hold 8.13 electrons, and dxy + dx²−y² − (dxz + dyz)/2 − dz² is −0.01, with z along the axis of Vzz. These counts move charge from anions to cations, so they compare only between sites with like neighbours, and to about 0.03 electron. A positive imbalance makes Vzz more positive, but uneven p orbitals, which aren't counted, often outweigh it.", "The isomer shift is against Ir metal, from the density at the nucleus by a straight line that is fitted to the measured shifts of 7 sites. So few sites make the known error itself unsure, and five of them are complex ions, which we calculated in salts of our own choice."]}, "run_times": {"this_property": ["r²SCAN single point with electric field gradients (12 atoms, 720 k-points): 2.4 min on 4 vCPUs (Intel Xeon).", "r²SCAN single point with electric field gradients on a coarser k-mesh as a check (12 atoms, 392 k-points): 73 s on 4 vCPUs (Intel Xeon).", "r²SCAN single point (12 atoms, 392 k-points): 20 s on 16 vCPUs (AMD EPYC).", "Together these used 20 vCPU-minutes."]}}